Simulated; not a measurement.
{"formula": "Ti4N", "space_group": "Cmmm", "property": "orbital make-up of the electronic states", "method": {"name": "r²SCAN, with Löwdin's projections of the states", "program": "our DFT code", "known_error": "In our tests on 61 crystals, our DFT code and VASP agreed within 0.05 eV on a centre and 1 point on a share nine times in ten, but another choice of orbitals often changes a share by 10 to 60% of itself, and typically moves a centre by 0.1 eV, or by 0.3 for an early metal's d and 0.7 for a metal's p."}, "notes": ["Our DFT code projects the states on free atoms' orbitals, made orthogonal by Löwdin's method, and our own script averages over energy, so counts and shares are approximate.", "A shell's centre is the mean energy of the middle 80% of its filled states, over all its element's atoms, and its marks are the means around their 10% and 90% points. Its count includes its share of the bonds, so a formally empty shell has one too.", "What a shell has below the lowest energy that is counted, as in the 2s bands of N, O and F, is left out, so its count can be short.", "Energies are from the Fermi level, and states are counted down to −12 eV. A shell may have gaps between its marks, so its centre is a mean and needn't be a level. Weight in a distant band can pull a mark far out, and the centre too.", "Densities of states are of both spins, and are converged to about 5%, except beside narrow peaks and in dips. Those at the Fermi level are averaged over about 0.1 eV, so beside a steep edge they take in its tail.", "The rest of the states lies in shells that aren't named, such as most elements' outer s, or in no orbital, as between the atoms. Most metals' empty p shells aren't projected on, so their neighbours' counts and shares take in part of that weight."], "values": {"filled_shells": {"Ti 3d": {"electrons_per_atom": 2.8, "centre_eV": -1.31, "lower_mark_eV": -4.5, "upper_mark_eV": -0.3}, "N 2p": {"electrons_per_atom": 4.2, "centre_eV": -5.27, "lower_mark_eV": -6.0, "upper_mark_eV": -3.4}}, "states_at_the_fermi_level_per_eV_per_atom": 0.51, "mean_states_per_eV_per_atom_in_ranges_from_the_fermi_level": {"−1.5 to 0 eV": 1.22, "−0.3 to 0 eV": 0.71, "0 to 0.3 eV": 0.55, "0 to 1.5 eV": 0.88}, "shares_at_the_fermi_level_percent": {"Ti 3d": 90, "N 2p": 2, "the rest": 7}, "states_at_the_fermi_level_per_eV_per_atom_of_its_element": {"Ti 3d": 0.58, "N 2p": 0.056}}, "structure": {"cell": {"a": 6.972, "b": 6.928, "c": 3.018}, "sites": [["Ti", "4g", 0.2963, 0, 0], ["Ti", "4j", 0, 0.203, 0.5], ["N", "2c", 0.5, 0, 0.5]], "relaxed_in": "r²SCAN", "starting_structure": "a calculated one from the Alexandria database"}, "ground_state": {"method": "r²SCAN", "program": "our DFT code", "energy_above_hull_meV_per_atom": 32, "magnetic_order": "none"}, "notes_on_the_results": {"notes": ["Within 1.5 eV of the Fermi level the density of states, per eV and atom and averaged over about 0.1 eV, is highest (1.81) at −0.90 eV. It stays above half of that from −1.53 to −0.28 eV, which reaches beyond those 1.5 eV. Within 1.5 eV of the Fermi level it is lowest (0.49) at +0.05 eV."]}, "run_times": {"this_property": ["Our DFT code, r²SCAN single point with density of states (5 atoms, 588 k-points, 4,312-point k-mesh for the density of states): 6 s on 16 vCPUs (AMD EPYC)."]}}